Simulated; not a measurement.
{"formula": "SiC", "space_group": "R3m", "property": "surface energy and band edges", "of": {"face": "(1 0 -1 4)", "terminations": ["half a plane of Si, with C at 0.51 Å and C at 0.68 Å beneath it as cut", "half a plane of Si, with C at 0.51 Å, Si at 1.03 Å and Si at 1.20 Å beneath it as cut"]}, "method": {"name": "r²SCAN on a slab", "program": "our DFT code"}, "notes": ["The cut leaves half of one plane on each side, and a face that ends in a whole plane can have very different values.", "The cut breaks 14.9 Si–C (1.88 to 1.89 Å) bonds per nm², for the two new faces together.", "The slab's two sides differ, so its energy and stress are their means, and any pair of numbers is in the order of the terminations.", "The slab is bare and stoichiometric. A learned potential (PET-OMat) chose its cut.", "The remaining notes are on the crystal's structure and ground state.", "The gap in r²SCAN is typically 20 to 30% too narrow, by our tests."], "caution": "Some of these results are doubtful; see the notes after them.", "values": {"mean_surface_energy_J_per_m2": null, "ionisation_energy_eV": null, "electron_affinity_eV": null}, "structure": {"cell": {"a": 3.078, "c": 37.775}, "sites": [["Si", "3a", 0, 0, 0], ["Si", "3a", 0, 0, 0.1334], ["Si", "3a", 0, 0, 0.2668], ["Si", "3a", 0, 0, 0.5334], ["Si", "3a", 0, 0, 0.7334], ["C", "3a", 0, 0, 0.05], ["C", "3a", 0, 0, 0.1833], ["C", "3a", 0, 0, 0.3167], ["C", "3a", 0, 0, 0.5835], ["C", "3a", 0, 0, 0.7835]], "relaxed_in": "r²SCAN", "starting_structure": "a calculated one from the Materials Project", "slab": {"atoms": 120, "thickness_A": 15.4, "surface_cell": {"a": 6.16, "b": 13.08, "gamma": 90.0}}}, "ground_state": {"method": "r²SCAN", "program": "our DFT code", "energy_above_hull_meV_per_atom": 0, "magnetic_order": "none"}, "notes_on_the_results": {"notes": ["As cut, the slab has an electric field inside, from a polar cut or from charge that passes between its sides, and it wasn't relaxed. Another termination of this face needn't have one. Such a field tilts a slab's levels, and makes its energy depend on its thickness. So its figures are unreliable, and none is given as a value.", "The remaining notes are on the crystal's structure and ground state.", "Another structure of this formula is level with the crystal within the error of its estimate. The estimate rests on a stored DFT result in VASP's r²SCAN, shifted by a fit to the scale of our DFT code's r²SCAN. Only the shift depends on a structure that a learned potential relaxed."], "on_the_method": {"known_error": "None applies, since it gives no value."}}, "run_times": {"this_property": ["The learned potential PET-OMat, first guess at the structure, which DFT may not use (10 atoms): 11 s on 4 vCPUs (AMD EPYC).", "The learned potential PET-OMat, screening and relaxations of candidate slabs, 5 runs (at most 128 atoms): from 22 s (1 face) to 9.7 min (14 faces) on 16 vCPUs (AMD EPYC), summing to 18 min.", "Our DFT code, r²SCAN relaxation in a fixed cell, 2 runs (cell with vacuum): 28 s (70 atoms, 8 k-points, 5 steps) and 43 s (110 atoms, 10 k-points, 4 steps) on 16 vCPUs (AMD EPYC).", "Our DFT code, r²SCAN single point, 18 runs: from 13 s (20 atoms, 324 k-points, cell with vacuum) to 2.9 min (120 atoms, 45 k-points, cell with vacuum) on 16 vCPUs (AMD EPYC), summing to 15 min.", "Our DFT code, r²SCAN single point, 8 runs: from 7 s (10 atoms, 98 k-points) to 22 s (10 atoms, 396 k-points) on 4 vCPUs (AMD EPYC), summing to 1.9 min.", "Our DFT code, r²SCAN single point with band energies (110 atoms, 18 k-points, bands at 22 k-points, cell with vacuum): 1.7 min on 16 vCPUs (AMD EPYC).", "Our DFT code, r²SCAN single point with band energies, 2 runs (10 atoms, bands at 1 k-point): 6 s (121 k-points) and 6 s (100 k-points) on 4 vCPUs (AMD EPYC).", "Our DFT code, HSE06 single point with band energies (10 atoms, 121 k-points, bands at 2 k-points): 12 s on 16 vCPUs (AMD EPYC).", "Our DFT code, HSE06 single point (70 atoms, 8 k-points, cell with vacuum): 14 min on 16 vCPUs (AMD EPYC).", "Together these used 13 vCPU-hours.", "These runs were for 7 cuts of its faces together."]}}